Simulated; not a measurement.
{"subject": "Diffusion of one Ti adatom on Ti(0001) under 3% of biaxial compression", "series": ["Adatoms on Ti(0001) under 3% of biaxial compression, in which the adatom changes", "Ti adatoms on Ti(0001), under strain, in which the biaxial strain changes"], "substrate": "The cell has Ti₆₄ and one adatom, in 11.26 × 11.26 Å at 60°, and is 22.2 Å high. It was cut from the hcp crystal (a = 2.901 Å in PBEsol, and r²SCAN+rVV10's c/a of 1.580), with close-packed rows along x, and its lowest 32 atoms are held. In PBEsol the slab's moments of over 0.3 μB are all parallel. The clean slab was relaxed in each semilocal method, also from one random shake, after which it distorted by up to 0.34 Å in PBEsol (which lowers the cell by 0.03 eV). Each method keeps its own lowest structure, and the others' began from r²SCAN+rVV10's. No other reconstruction was tried, whatever the real face does.", "method": {"PBEsol": "Plane-wave PAW in the DFT code, with a cutoff of 420 eV (the middle of a smooth one), 3 × 3 k-points centred on Γ, Gaussian smearing of 0.15 eV extrapolated to zero, and a dipole correction. Spin is collinear, with a free moment. Each site and saddle is converged to 0.03 eV/Å on DFT's own forces, and each saddle's DFT curvature along its path is negative or nearly zero, unless a doubt says otherwise. Forces had an SCF tolerance of 1e-6 eV an atom, which is looser than the default. Each energy had the default, and the program's search for lower electronic states. In a magnetic slab that search keeps the order of the slab's moments.", "r²SCAN+rVV10": "Converged in the same way at its own lattice constant (+0.9%), with a cutoff of 450 eV. PBEsol's points didn't give its barriers, so it had a search of its own, from those paths.", "RPBE": "Converged in the same way at its own lattice constant (+2.3%), with a cutoff of 420 eV. PBEsol's points didn't give its barriers, so it had a search of its own, from those paths.", "search": "The learned potential PET-MAD-S v1.6.0, corrected to this case's 245 PBEsol points, proposed the structures. From 25 unlike places it found 23 sites and traced 12 paths between sites, and 3 exchanges with one surface atom, of which DFT followed the lowest if it came within about 0.6 eV of the hops. Every energy here is DFT's, but which sites a saddle joins, and the stability of each point in other directions, rest on that corrected potential.", "left_out": "The energies have no zero-point or thermal part, and no spin–orbit coupling. The cell is neutral, and the surface has no defects but those named."}, "known_errors": ["No measurement on a strained, capped, alloyed or partly covered metal was compared. Against 87 measured barriers on flat faces, mostly of metals, r²SCAN+rVV10's median error is 26% (0.08 eV), more often too high than too low, which misses our mark of 20%. Between cases that share an adatom or a substrate and differ by over 0.1 eV, it has the right order in 169 of 186 pairs, with a mean error of 47% of the mean difference. The measurements have errors too, and those of different laboratories sometimes differ severalfold. On the 67 that all three have, the median errors are 25% in r²SCAN+rVV10, 26% in PBEsol and 19% in RPBE.", "Against 26 measured adsorption energies of metal atoms, nearly all on metals, r²SCAN+rVV10's median error is 26% (0.53 eV; always guessing the measured median gives 15%), and it binds too strongly in 21. That misses our mark of 10%.", "A harder search from other starts, begun on another potential, was made for 24 random cases of this sort. It changed none of 31 barriers by over 0.03 eV, and 2 more had a value in only one of the searches. Rearranged structures are only met by chance, and it met one over 0.1 eV below the usual search's lowest in 1 of those cases. In one its lowest site was 1.6 eV (20%) higher.", "In 15 random cases on flat metals, two more layers with a finer k-mesh and more vacuum changed barriers by a mean of 0.01 eV (2% of their mean size) and at most 0.03 eV, and adsorption energies by a mean of 0.04 eV (1% or less of their mean size) and at most 0.14 eV. In 1 case the larger cell gave no barrier. In one more the two cells' lowest sites were unlike structures, 2.8 eV apart.", "In 11 random cases on flat metals, a wider cell changed barriers by a mean of 0.01 eV (3% of their mean size) and at most 0.07 eV, and adsorption energies by a mean of 0.04 eV (1% of their mean size) and at most 0.11 eV. In one more the two cells' lowest sites were unlike structures, 1.1 eV apart."], "meanings": "An adsorption energy is from the clean slab and the free atom, and is negative where the atom binds. A barrier for hopping is the highest saddle on the lowest route that was found from the adatom's lowest site to a copy of it, less that site's energy. A structure counts as rearranged, and not as a site, if an atom of the slab has left its place, or if the adatom lies over 2 Å below where it would touch the slab from above (by covalent radii).", "doubts": ["Some of these results are doubtful; see the notes after them."], "energies_eV": {"barrier for hopping, in the easiest direction": {"PBEsol": 0.013, "r²SCAN+rVV10": 0.233, "RPBE": 0.127}, "adsorption energy": {"PBEsol": -5.29, "r²SCAN+rVV10": -4.435, "RPBE": -4.3}}, "agreement_between_methods": ["The barrier for hopping spans 0.220 eV among these 3 methods, or 177% of their mean size.", "The adsorption energy spans 0.990 eV among these 3 methods, or 21% of their mean size.", "They agree on the sign of each energy that more than one of them gives."], "rates_per_second": {"about": "At 25, 100, 250 and 400 °C, for crossing one copy of that saddle from the site that its barrier counts from, by transition-state theory with no tunnelling or recrossing. The prefactors haven't been checked against measurements, and an error of 0.1 eV in a barrier changes a rate 49-fold at 25 °C and 5.6-fold at 400 °C.", "hopping, in the easiest direction": {"prefactor": "6.2e12, 7.8e12, 1.1e13, 1.4e13 (assumed to be kT/h, so these rates may be tenfold off or more)", "note": "The barrier is under 3 kT from 25 °C in PBEsol, and from 250 °C in RPBE. The motion is then no longer by separate hops, and the rate is only a scale.", "PBEsol": "3.7e12, 5.2e12, 8.2e12, 1.1e13", "r²SCAN+rVV10": "7.2e8, 5.5e9, 6.2e10, 2.5e11", "RPBE": "4.4e10, 1.5e11, 6.5e11, 1.6e12", "fastest_over_slowest": "5.2e3, 9.4e2, 1.3e2, 44"}}, "routes_in_PBEsol": {"barrier for hopping, in the easiest direction": "Routes of this height span the whole plane. On the corrected potential one of them has 14 moves, of 1.2, 1.8, 0.6, 0.6, 1.8, 0.6, 0.6, 1.8, 0.6, 0.6, 1.8, 0.6, 0.6 and 1.6 Å, and advances by (-11.3, 0.0) Å."}, "sites_and_saddles_in_PBEsol": {"lowest site": {"place": "0.8 Å from the site atop an atom", "nearest_neighbours_A": "1 Ti at 2.30", "height_over_the_clean_slab's_outermost_atom_A": 1.5, "most_displaced_atom_of_the_slab": "Ti, by 0.38 Å", "adatom's_Hirshfeld_moment_muB_along_the_top_layer's": 0.98, "change_in_the_work_function_eV": -0.34, "atoms_around_the_adatom_A": "Ti 0.00 0.00 0.00; Ti -0.01 -0.77 -2.17; Ti 1.36 1.66 -1.87; Ti -1.38 1.66 -1.87; Ti 2.67 -0.67 -1.68; Ti -2.68 -0.67 -1.67; Ti 1.38 -3.16 -1.67; Ti -1.40 -3.17 -1.68"}, "saddle of the hop": {"energy_over_the_lowest_site_eV": 0.013, "place": "0.3 Å from the site atop an atom", "nearest_neighbours_A": "1 Ti at 2.23", "height_over_the_clean_slab's_outermost_atom_A": 1.49, "most_displaced_atom_of_the_slab": "Ti, by 0.43 Å", "adatom's_Hirshfeld_moment_muB_along_the_top_layer's": 1.06, "change_in_the_work_function_eV": -0.31, "adatom's_rough_share_of_the_motion_along_the_path": 0.67, "atoms_around_the_adatom_A": "Ti 0.00 0.00 0.00; Ti -0.09 -0.26 -2.21; Ti 1.31 2.11 -1.78; Ti -1.46 2.10 -1.75; Ti 2.63 -0.22 -1.73; Ti -2.80 -0.22 -1.68; Ti 1.26 -2.64 -1.68; Ti -1.44 -2.64 -1.68"}, "other site 1": {"energy_over_the_lowest_site_eV": 0.003, "place": "0.7 Å from the site atop an atom", "nearest_neighbours_A": "1 Ti at 2.29", "height_over_the_clean_slab's_outermost_atom_A": 1.5, "most_displaced_atom_of_the_slab": "Ti, by 0.35 Å", "adatom's_Hirshfeld_moment_muB_along_the_top_layer's": 0.98, "change_in_the_work_function_eV": -0.33, "atoms_around_the_adatom_A": "Ti 0.00 0.00 0.00; Ti -0.61 0.35 -2.18; Ti 2.17 0.32 -1.86; Ti 0.80 -2.05 -1.85; Ti 0.81 2.62 -1.68; Ti -1.87 -2.02 -1.68; Ti -1.99 2.74 -1.68; Ti -3.38 0.35 -1.68"}, "other site 2": {"energy_over_the_lowest_site_eV": 0.005, "place": "0.6 Å from the site atop an atom", "nearest_neighbours_A": "1 Ti at 2.28", "height_over_the_clean_slab's_outermost_atom_A": 1.5, "most_displaced_atom_of_the_slab": "Ti, by 0.69 Å", "adatom's_Hirshfeld_moment_muB_along_the_top_layer's": 1.0, "change_in_the_work_function_eV": -0.33, "atoms_around_the_adatom_A": "Ti 0.00 0.00 0.00; Ti -0.54 0.32 -2.19; Ti 0.86 -2.08 -1.84; Ti 2.23 0.30 -1.84; Ti -1.81 -2.04 -1.69; Ti 0.87 2.60 -1.69; Ti -3.31 0.32 -1.67; Ti -1.93 2.71 -1.68"}, "other site 3": {"energy_over_the_lowest_site_eV": 0.005, "place": "0.6 Å from the site atop an atom", "nearest_neighbours_A": "1 Ti at 2.28", "height_over_the_clean_slab's_outermost_atom_A": 1.5, "most_displaced_atom_of_the_slab": "Ti, by 0.47 Å", "adatom's_Hirshfeld_moment_muB_along_the_top_layer's": 0.99, "change_in_the_work_function_eV": -0.33, "atoms_around_the_adatom_A": "Ti 0.00 0.00 0.00; Ti 0.58 0.34 -2.18; Ti -0.83 -2.06 -1.85; Ti -2.20 0.31 -1.85; Ti -0.84 2.61 -1.69; Ti 1.84 -2.03 -1.69; Ti 3.34 0.33 -1.67; Ti 1.96 2.73 -1.67"}}, "in_the_other_searches": {"r²SCAN+rVV10": {"lowest site": {"place": "the site atop an atom", "nearest_neighbours_A": "1 Ti at 2.31", "size_of_the_adatom's_moment_muB": 1.47}, "saddle of the easiest hop": {"place": "a bridge", "nearest_neighbours_A": "2 Ti at 2.58, 1 Ti at 3.03, 1 Ti at 3.04", "size_of_the_adatom's_moment_muB": 1.66}}, "RPBE": {"lowest site": {"place": "the site atop an atom", "nearest_neighbours_A": "1 Ti at 2.28", "size_of_the_adatom's_moment_muB": 1.35}, "saddle of the easiest hop": {"place": "a bridge", "nearest_neighbours_A": "1 Ti at 2.58, 1 Ti at 2.59, 1 Ti at 2.99", "size_of_the_adatom's_moment_muB": 1.2}}}, "clean_surface": {"work_function_eV": {"PBEsol": 4.47, "r²SCAN+rVV10": 4.09, "RPBE": 4.13}, "top_layer's_d_band_centre_from_the_Fermi_level_eV": {"PBEsol": {"Ti": 1.12}}, "largest_Hirshfeld_moment_of_an_atom_muB": {"PBEsol": 0.34, "r²SCAN+rVV10": 1.49, "RPBE": 1.03}}, "free_atom": {"moment_muB": {"PBEsol": 4.0, "r²SCAN+rVV10": 4.0, "RPBE": 3.7}, "note": "Each is that method's lowest state, while the real atom has 2 unpaired electrons (by ASE's table)."}, "notes_on_the_results": {"doubts": ["The search in PBEsol ended with a site or path that DFT hadn't converged and that might change a barrier.", "At the other site 3 an atom far from the adatom has moved by 0.5 Å, so its energy probably depends on the cell's size.", "For the clean slab, the program warned in PBEsol that it couldn't confirm the electronic state as the lowest.", "The clean slab takes another structure in PBEsol than in r²SCAN+rVV10, so their values are for unlike surfaces."]}, "run_times": ["r²SCAN+rVV10 relaxation of a bulk metal in the DFT code (2 atoms): 12 s on 8 vCPUs (AMD EPYC).", "r²SCAN+rVV10 relaxation of a clean slab (64 atoms): 1,683 s on 16 vCPUs (AMD EPYC).", "PBEsol relaxation of a bulk metal in the DFT code (2 atoms): 9 s on 8 vCPUs (AMD EPYC).", "PBEsol relaxation of a clean slab, 2 runs (64 atoms): 147 to 1,317 s each on 16 vCPUs (Intel Xeon).", "search for sites and paths on the learned potential PET-MAD-S v1.6.0 (65 atoms): 699 s on 8 vCPUs (AMD EPYC).", "PBEsol single points that steer the search in the DFT code, 42 runs (65 atoms): 259 to 3,114 s each on 16 vCPUs (AMD EPYC, AMD EPYC 9755, Intel Xeon, Intel Xeon 6975P-C).", "search for sites and paths on the learned potential PET-MAD-S v1.6.0, corrected to the DFT points so far, 8 runs (65 atoms): 212 to 1,362 s each on 16 vCPUs (AMD EPYC, Intel Xeon).", "PBEsol points that settle a minimum, and its search for lower states, in the DFT code, 10 runs (65 atoms): 609 to 4,237 s each on 16 vCPUs (AMD EPYC, Intel Xeon).", "PBEsol points that settle a saddle, and its search for lower states, in the DFT code, 21 runs (65 atoms): 848 to 3,270 s each on 16 vCPUs (AMD EPYC, AMD EPYC 9755, Intel Xeon).", "search for sites and paths on the learned potential PET-MAD-S v1.6.0, corrected to the DFT points so far, 23 runs (65 atoms): 66 to 799 s each on 8 vCPUs (AMD EPYC, Intel Xeon).", "PBEsol single point of a clean slab, with the search for lower states, in the DFT code (64 atoms): 694 s on 16 vCPUs (Intel Xeon).", "PBEsol states of a free atom in the DFT code (1 atoms): 24 s on 8 vCPUs (AMD EPYC).", "r²SCAN+rVV10 single point of a clean slab, with the search for lower states, in the DFT code (64 atoms): 656 s on 16 vCPUs (Intel Xeon 6975P-C).", "r²SCAN+rVV10 states of a free atom in the DFT code (1 atoms): 146 s on 8 vCPUs (AMD EPYC).", "r²SCAN+rVV10 points that settle a minimum, and its search for lower states, in the DFT code (65 atoms): 1,374 s on 16 vCPUs (AMD EPYC).", "r²SCAN+rVV10 single points that steer the search in the DFT code, 2 runs (65 atoms): 562 to 777 s each on 16 vCPUs (AMD EPYC 9755, Intel Xeon 6975P-C).", "r²SCAN+rVV10 points that settle a saddle, and its search for lower states, in the DFT code (65 atoms): 1,880 s on 16 vCPUs (Intel Xeon).", "RPBE relaxation of a bulk metal in the DFT code (2 atoms): 9 s on 8 vCPUs (AMD EPYC).", "RPBE relaxation of a clean slab, 2 runs (64 atoms): 71 to 881 s each on 16 vCPUs (Intel Xeon, Intel Xeon 6975P-C).", "RPBE single point of a clean slab, with the search for lower states, in the DFT code (64 atoms): 1,056 s on 16 vCPUs (AMD EPYC 9755).", "RPBE states of a free atom in the DFT code (1 atoms): 65 s on 8 vCPUs (AMD EPYC).", "RPBE points that settle a minimum, and its search for lower states, in the DFT code (65 atoms): 2,339 s on 16 vCPUs (Intel Xeon).", "RPBE single points that steer the search in the DFT code, 2 runs (65 atoms): 521 to 574 s each on 16 vCPUs (Intel Xeon).", "RPBE points that settle a saddle, and its search for lower states, in the DFT code (65 atoms): 1,873 s on 16 vCPUs (Intel Xeon).", "PBEsol points that settle a minimum, and its search for lower states, in the DFT code, 12 runs (65 atoms): 36 to 74 s each on one H100.", "PBEsol points that settle a saddle, and its search for lower states, in the DFT code, 6 runs (65 atoms): 49 to 74 s each on one H100.", "PBEsol single points for the adatom's vibrations in the DFT code, 2 runs (65 atoms): 24 to 40 s each on one H100.", "r²SCAN+rVV10 points that settle a saddle, and its search for lower states, in the DFT code, 5 runs (65 atoms): 80 to 193 s each on one H100.", "r²SCAN+rVV10 points that settle a minimum, and its search for lower states, in the DFT code, 2 runs (65 atoms): 97 to 103 s each on one H100.", "r²SCAN+rVV10 single points that steer the search in the DFT code (65 atoms): 25 s on one H100.", "RPBE points that settle a saddle, and its search for lower states, in the DFT code, 5 runs (65 atoms): 45 to 165 s each on one H100.", "RPBE points that settle a minimum, and its search for lower states, in the DFT code, 2 runs (65 atoms): 76 to 101 s each on one H100.", "RPBE single points that steer the search in the DFT code (65 atoms): 14 s on one H100."]}